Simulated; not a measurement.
{"material": "amorphous Mo₅₉Ta₂₉Ni₁₂", "nominal_atomic_percent": {"Mo": 59.0, "Ni": 12.0, "Ta": 29.0}, "how_its_cells_were_made": "The learned potential PET-MAD-S 1.6 cooled 6 melts of about 100 atoms (starting temperature 2200 to 2600 K) at 18 to 21 K/ps, with its pressure corrected to DFT's, to 45% of their starting temperature, and then to 300 K in a few ps. VASP, in r²SCAN at one k-point, without spin, then relaxed each glass's atoms and volume at 0 K. So fast a quench leaves more disorder than a real glass has, and the composition may really crystallise or unmix.", "cell": "Number 4 of 6. One cell's values scatter about the glass's.", "atoms_in_the_cell": {"Mo": 60, "Ni": 12, "Ta": 30}, "structure": {"method": "A learned potential's quench, relaxed in r²SCAN by VASP.", "cubic_cell_side_angstrom": 11.805, "positions_angstrom": {"Mo": [[10.45, 6.45, 5.46], [1.97, 5.56, 10.1], [8.28, 2.95, 3.66], [4.01, 2.2, 4.18], [2.65, 10.6, 9.01], [9.26, 0.47, 3.76], [10.82, 1.59, 8.7], [2.52, 5.06, 7.48], [3.62, 4.71, 5.14], [11.41, 8.9, 1.84], [1.81, 2.69, 5.87], [7.5, 10.15, 0.19], [1.81, 11.05, 1.71], [11.2, 0.38, 6.06], [0.64, 8.16, 4.11], [9.26, 6.7, 9.83], [0.18, 6.33, 2.42], [2.64, 3.14, 11.65], [3.92, 9.01, 7.54], [8.12, 10.89, 5.6], [8.38, 5.64, 3.37], [5.67, 4.86, 7.47], [9.08, 10.0, 2.68], [4.51, 6.74, 8.93], [1.58, 0.93, 7.68], [7.48, 5.89, 5.78], [8.59, 2.26, 9.99], [5.46, 0.11, 0.38], [6.34, 1.04, 5.04], [9.65, 8.78, 11.79], [4.22, 3.86, 9.39], [6.74, 10.73, 2.93], [6.77, 5.04, 1.38], [3.43, 1.45, 1.46], [5.33, 10.19, 5.42], [11.61, 6.0, 8.11], [3.57, 0.07, 6.31], [2.35, 5.78, 0.86], [6.55, 2.47, 8.54], [5.98, 3.99, 4.41], [6.55, 7.57, 11.16], [6.03, 11.58, 7.56], [9.0, 11.06, 8.0], [0.62, 5.12, 5.02], [6.49, 8.73, 7.23], [7.46, 8.37, 4.64], [0.17, 7.12, 11.29], [7.91, 9.19, 9.48], [11.45, 3.51, 7.08], [0.66, 9.68, 11.08], [7.07, 0.22, 10.0], [10.45, 4.44, 10.13], [2.82, 6.39, 3.46], [11.78, 10.71, 8.39], [4.62, 5.35, 11.3], [5.0, 6.89, 5.92], [10.91, 2.02, 11.44], [10.6, 8.69, 9.19], [6.28, 1.85, 2.46], [4.75, 6.92, 1.43]], "Ni": [[3.21, 10.78, 11.45], [0.9, 1.74, 1.48], [5.82, 6.25, 3.59], [7.12, 6.65, 8.46], [2.56, 9.91, 4.04], [7.25, 3.27, 6.25], [11.69, 8.27, 6.86], [9.8, 7.64, 3.29], [10.39, 2.15, 2.11], [10.55, 4.46, 3.01], [9.53, 4.14, 5.4], [11.71, 10.84, 3.72]], "Ta": [[4.64, 8.49, 3.66], [1.19, 0.55, 10.76], [2.22, 8.44, 1.6], [7.3, 4.85, 10.32], [1.69, 0.74, 4.0], [10.3, 9.54, 5.28], [1.35, 3.12, 9.27], [11.78, 4.34, 0.6], [4.39, 4.13, 2.1], [8.79, 3.49, 0.78], [8.96, 1.66, 6.59], [2.21, 7.27, 6.05], [5.29, 9.96, 9.84], [9.03, 7.79, 7.15], [4.93, 9.49, 0.99], [1.43, 10.19, 6.18], [11.17, 2.47, 4.43], [3.98, 1.08, 9.66], [4.41, 2.49, 6.96], [1.73, 3.62, 2.93], [3.26, 8.07, 10.83], [4.3, 11.51, 3.19], [8.94, 4.53, 7.92], [8.3, 0.79, 0.88], [9.41, 6.2, 0.8], [7.29, 7.94, 2.01], [9.99, 11.32, 10.46], [11.04, 11.53, 1.29], [5.92, 2.6, 11.49], [1.55, 8.07, 8.7]]}}, "density": {"method": "The volume that VASP's r²SCAN gave after the learned potential's quench.", "known_error": "Against 31 measured amorphous metals it was 3% high on average, and its root-mean-square error in a change was 9%.", "g_per_cm3": 12.0}, "resistivity": {"method": "Calculated by the Kubo–Greenwood formula, in r²SCAN without spin, by our plane-wave PAW DFT code, at 500 eV on a shifted 3×3×3 mesh. The formula's delta function is broadened to a half-width of 0.1 eV at 1/e of its height. The conductivity is averaged over the axes. The structure is VASP's relaxed one, with no thermal motion, so the temperature enters only by the Fermi function. Spin–orbit coupling, localisation beyond the cell, and a real sample's impurities, voids and surfaces are left out.", "known_error": "It narrowly missed our bar on 93 measured amorphous metals with under 40% of Mn, Fe and Co. It was about 10% low on average, and the root-mean-square error of the logarithm was 26% (32% among films), against 53% for one constant. By a split made afterwards, the 71 that are based on transition metals give 21% against 28%, with 83% of clearly different pairs in the right order, where our bar is 85%. All ten that measure over 300 µΩ cm came out at 0.4 to 0.7 of that. Only one of the 93 held nitrogen, and none was a boride or phosphide of an early transition metal.", "cautions": ["Some of these results are doubtful; see the notes after them."], "at_300_k_microohm_cm": 122.0, "at_other_broadenings_microohm_cm": {"0.05 eV": 126.0, "0.2 eV": 121.0, "0.4 eV": 116.0}, "notes_on_the_results": {"cautions": ["In this cell, Bragg reflections are stronger than in most of our glasses, and such partial order can lower the resistivity.", "Among the checked alloys that were calculated at 100 to 200 µΩ cm, one constant did as well as this method (22%), so a small difference from another such alloy may not be real."]}}, "density_of_states": {"method": "Our sums over the same levels, in r²SCAN without spin, by our plane-wave PAW DFT code, each broadened by exp(−x²/s²) with s = 0.15 eV, and counting both spins.", "known_error": "It wasn't checked against measurements. A measured Sommerfeld coefficient is larger than the bare one, by the electrons' coupling to vibrations and spins.", "at_the_fermi_level_per_ev_and_atom": 0.82}, "run_times": ["r²SCAN ground state and Kubo–Greenwood sums in our DFT code (102 atoms): 364 s on 16 vCPUs (AMD EPYC)."]}